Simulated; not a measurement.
{"formula": "Rb3Cd2Br7", "space_group": "I4/mmm", "property": "band gap", "method": {"name": "HSE06, without phonons or spin–orbit coupling, but for the values that name the coupling", "program": "dft", "known_error": "In our tests on 31 oxides and halides of Zn, Cd, Ga, In, Ge, Sn or Sb, HSE06's gap was nearly always narrower than the measured one, by 0.55 eV on average."}, "notes": ["The change that spin–orbit coupling makes to the gap is from HSE06 made self-consistent with it.", "Coordinates of k are in the reciprocal axes of the conventional cell."], "values": {"band_gap_eV": 2.75, "gap_type": "indirect", "valence_top_at": "zone-boundary point k = (0.5, 0, 0.5)", "conduction_bottom_at": "Γ", "least_direct_gap_eV": 3.2, "least_direct_gap_at": "Γ", "band_gap_with_spin_orbit_eV": 2.66, "valence_top_with_spin_orbit_at": "zone-boundary point k = (0.5, 0.5, 0)", "least_direct_gap_with_spin_orbit_eV": 3.02}, "structure": {"cell": {"a": 5.462, "c": 27.522}, "sites": [["Rb", "2a", 0, 0, 0], ["Rb", "4e", 0, 0, 0.1783], ["Cd", "4e", 0, 0, 0.3985], ["Br", "2b", 0, 0, 0.5], ["Br", "4e", 0, 0, 0.3009], ["Br", "8g", 0, 0.5, 0.0947]], "relaxed_in": "r²SCAN+rVV10", "starting_structure": "a calculated one from the Alexandria database"}, "ground_state": {"method": "r²SCAN+rVV10", "program": "dft", "energy_above_hull_meV_per_atom": 33, "band_gap_eV": 2.21, "magnetic_order": "none"}, "run_times": {"this_property": ["HSE06 single point with band energies, 2 runs (12 atoms, bands at 6 k-points): 9 s (9 k-points) and 20 s (25 k-points) on 16 vCPUs (AMD EPYC).", "r²SCAN+SOC single point with band energies (12 atoms, 25 k-points, with a search for the band edges over many further k-points): 10 s on 16 vCPUs (AMD EPYC).", "HSE06+SOC single point with band energies (12 atoms, 9 k-points, bands at 2 k-points): 63 s on 16 vCPUs (AMD EPYC).", "r²SCAN single point, 2 runs (12 atoms): 6 s (25 k-points) and 10 s (100 k-points) on 4 vCPUs.", "r²SCAN single point with band energies, 3 runs (12 atoms, 25 k-points): from 9 s (bands at 10 k-points) to 18 s (bands at 38 k-points) on 4 vCPUs, summing to 40 s.", "Together these used 31 vCPU-minutes."]}}